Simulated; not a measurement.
{"formula": "Ba2Ag2Au", "space_group": "C2/m", "property": "Bader charges", "method": {"name": "r²SCAN, with Bader's analysis of the density", "program": "our DFT code", "known_error": "In our tests on over 100 crystals, our DFT code's and VASP's mean charges of an element differed by 0.01 e in the median, and by about 0.3 e at most, in perchlorates, where our DFT code's match a calculation with all the electrons."}, "notes": ["Sites are numbered by element in the order of the structure's list, and are given only where an element's atoms differ by 0.05 e or more.", "A Bader charge is not an oxidation state: in a salt it's usually smaller, and in an alloy it also counts how the atoms share the space.", "Our own script averages the atoms' charges, and gives any maximum of the density on a bond between two like atoms of a non-metal or metalloid to those atoms.", "Electrons between the atoms, as in an electride, count as an atom's unless the density has a maximum there.", "The values leave out spin–orbit coupling."], "values": {"mean_charges_e": {"Ba": 1.24, "Ag": -0.74, "Au": -1.0}, "charges_of_unlike_sites_e": {"Ba1": 1.19, "Ba2": 1.29, "Ag1": -0.53, "Ag2": -0.95}, "mean_basin_volumes_Å3": {"Ba": 30.6, "Ag": 33.1, "Au": 33.1}}, "structure": {"cell": {"a": 12.08, "b": 4.751, "c": 12.661, "beta": 117.89}, "sites": [["Ba", "4i", 0.0856, 0, 0.3866], ["Ba", "4i", 0.3043, 0, 0.8619], ["Ag", "4i", 0.0455, 0, 0.9185], ["Ag", "4i", 0.3809, 0, 0.3883], ["Au", "4i", 0.4215, 0, 0.1822]], "relaxed_in": "r²SCAN", "starting_structure": "a calculated one from the Alexandria database"}, "ground_state": {"method": "r²SCAN", "program": "our DFT code", "energy_above_hull_meV_per_atom": 31, "magnetic_order": "none"}, "run_times": {"this_property": ["Our DFT code, r²SCAN single point with Bader charges (10 atoms, 384 k-points): 23 s on 16 vCPUs (AMD EPYC)."]}}